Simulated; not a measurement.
{"formula": "La2RhAu3Ga4", "space_group": "P-4m2", "property": "relaxed structure and formation energy", "method": {"name": "r²SCAN", "program": "our DFT code", "known_error": "On alloys and other crystals with few anions or none in our tests, it missed measured formation enthalpies by 0.05 eV per atom and volumes by 1.5% on average. Its competing phases and elements may have used any of our builds. Put on one zero, their energies agreed within 0.13 meV per atom in nine of ten, but about one magnetic run in fifty ended in another state."}, "notes": ["A learned potential took the relaxation's first steps, and DFT finished it. No distortion of lower symmetry was looked for, except any that an order of spins or orbitals brings, so the crystal may be unstable against one.", "The values with spin–orbit coupling rest on a further run, with no atom moved. All the others leave it out. In our tests on six compounds, our DFT code and VASP differed by 0.01 eV per atom on average in the coupling's effect on the formation energy.", "The hull is built from a list of measured and predicted phases of these elements, in the same method. Most of those were relaxed by a learned potential and then loosely by DFT, which in a few left the potential's cell as it was.", "In our tests the cohesive energies of 22 transition metals missed by 0.4 eV per atom on average, and a compound carries its elements' errors in proportion.", "The states at the Fermi level are averaged over about 0.1 eV.", "A label such as Au1 counts that element's sites, in the structure's order.", "The formation energy is relative to double hcp La, fcc Rh, fcc Au and α-Ga.", "Our list of phases has no other structure of this formula, so none was compared."], "structure": {"cell": {"a": 4.392, "c": 10.518}, "sites": [["La", "2g", 0, 0.5, 0.2494], ["Rh", "1a", 0, 0, 0], ["Au", "1b", 0.5, 0.5, 0], ["Au", "2g", 0, 0.5, 0.6346], ["Ga", "1c", 0.5, 0.5, 0.5], ["Ga", "1d", 0, 0, 0.5], ["Ga", "2g", 0, 0.5, 0.8777]], "relaxed_in": "r²SCAN", "before_relaxation": {"source": "a calculated one from the Alexandria database", "space_group": "P-4m2", "cell": {"a": 4.406, "c": 10.696}, "sites": [["La", "2g", 0, 0.5, 0.2478], ["Rh", "1a", 0, 0, 0], ["Au", "1b", 0.5, 0.5, 0], ["Au", "2g", 0, 0.5, 0.637], ["Ga", "1c", 0.5, 0.5, 0.5], ["Ga", "1d", 0, 0, 0.5], ["Ga", "2g", 0, 0.5, 0.8763]]}}, "values": {"formation_energy_eV_per_atom": -0.77, "energy_above_hull_meV_per_atom": 27, "cohesive_energy_eV_per_atom": 4.26, "band_gap_eV": 0.0, "states_at_fermi_level_per_eV_per_atom": 0.54, "unenhanced_sommerfeld_coefficient_mJ_per_K2_per_mol_of_atoms": 1.27, "density_g_per_cm3": 10.24, "volume_Å3_per_atom": 20.29, "magnetic_order": "none", "formation_energy_with_spin_orbit_eV_per_atom": -0.793, "band_gap_with_spin_orbit_eV": 0.0, "states_at_fermi_level_with_spin_orbit_per_eV_per_atom": 0.54, "dimensions_of_bonding": 3, "is_polar": false, "nearest_neighbours_Å": {"Au–Ga": 2.54, "Rh–Ga": 2.54, "La–Au": 3.34}, "neighbours": {"La": "6 Au (4 at 3.34 and 2 at 3.42 Å), 8 Ga (4 at 3.38 and 4 at 3.43 Å) and 2 Rh at 3.42 Å", "Rh": "4 Ga at 2.54 Å, 4 Au at 3.11 Å and 4 La at 3.42 Å [distorted cuboctahedron]", "Au1": "4 Ga at 2.54 Å, 4 Rh at 3.11 Å and 4 La at 3.42 Å [distorted cuboctahedron]", "Au2": "5 Ga (1 at 2.56 and 4 at 2.61 Å) and 4 La at 3.34 Å", "Ga1 and Ga2": "4 Au at 2.61 Å, 4 Ga at 3.11 Å and 4 La at 3.43 Å [distorted cuboctahedron]", "Ga3": "2 Rh at 2.54 Å, 3 Au (2 at 2.54 and 1 at 2.56 Å) and 4 La at 3.38 Å"}, "lowest_mixture_of_other_formulas": [{"formula": "LaAu2Ga2", "space_group": "P4/nmm", "share_of_atoms": 0.5, "formation_energy_eV_per_atom": -0.76, "structure_is_from": "Alexandria"}, {"formula": "LaAuGa", "space_group": "Imm2", "share_of_atoms": 0.3, "formation_energy_eV_per_atom": -0.905, "structure_is_from": "Alexandria"}, {"formula": "RhGa", "space_group": "Pm-3m", "share_of_atoms": 0.2, "formation_energy_eV_per_atom": -0.727, "structure_is_from": "the Materials Project"}], "energy_above_that_mixture_meV_per_atom": 27}, "notes_on_the_results": {"notes": ["No lower state came from starting with parallel or opposed spins."]}, "run_times": {"relaxation_and_ground_state": ["The learned potential PET-MAD, first guess at the structure, which DFT may not use (10 atoms): 12 s on 4 vCPUs (Intel Xeon).", "Our DFT code, r²SCAN single point, 9 runs (10 atoms): from 14 s (192 k-points, light settings) to 28 s (192 k-points, spin-polarised, light settings) on 4 vCPUs (AMD EPYC), summing to 3.1 min.", "Our DFT code, r²SCAN single point, 3 runs (20 atoms, spin-polarised, light settings): from 24 s (100 k-points) to 38 s (128 k-points) on 16 vCPUs, summing to 87 s.", "Our DFT code, r²SCAN relaxation, 2 runs (10 atoms, 5 steps): 14 s (196 k-points) and 28 s (432 k-points) on 16 vCPUs (AMD EPYC).", "Our DFT code, r²SCAN single point with band energies (10 atoms, 256 k-points, bands at 121 k-points): 10 s on 16 vCPUs (AMD EPYC).", "Our DFT code, r²SCAN single point with density of states (10 atoms, 147 k-points, 1,176-point k-mesh for the density of states): 14 s on 16 vCPUs (AMD EPYC).", "Our DFT code, r²SCAN+SOC single point with density of states (10 atoms, 147 k-points, 1,176-point k-mesh for the density of states): 47 s on 16 vCPUs (AMD EPYC).", "Together these used 67 vCPU-minutes."]}}